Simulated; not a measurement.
{"formula": "Sc3Ni7Ga2", "space_group": "R-3m", "property": "plasma frequency and Fermi velocity", "method": {"name": "r²SCAN", "program": "The DFT code and BoltzTraP2 26.3.1", "known_error": "In our tests on 28 metals, its plasma frequencies missed the measured ones by 13% in the median and were mostly too high, most of all in the magnets Fe and FeSn, at 1.7 and 2.6 times the measured."}, "notes": ["BoltzTraP2 interpolated the bands from 396 irreducible k-points. The sums over the Fermi surface are at 300 K, without spin–orbit coupling. The plasma frequency is Drude's, unscreened. All electrons are taken to have one mean free path λ, which isn't calculated. Correlations that make electrons heavier are left out."], "values": {"plasma_frequency_eV": 3.3, "rms_fermi_velocity_1e5_m_per_s": 2.82, "resistivity_times_mean_free_path_1e-16_ohm_m2": 13.7, "lowest_plasma_frequency_eV": 2.59, "highest_plasma_frequency_eV": 4.4, "resistivity_times_mean_free_path_along_best_axis_1e-16_ohm_m2": 8.18, "resistivity_times_mean_free_path_along_worst_axis_1e-16_ohm_m2": 20.7}, "structure": {"cell": {"a": 4.948, "c": 23.027}, "sites": [["Sc", "3a", 0, 0, 0], ["Sc", "6c", 0, 0, 0.1404], ["Ni", "3b", 0, 0, 0.5], ["Ni", "18h", 0.1658, 0.8342, 0.2491], ["Ga", "6c", 0, 0, 0.3335]], "relaxed_in": "r²SCAN", "starting_structure": "a calculated one from the Alexandria database"}, "ground_state": {"method": "r²SCAN", "program": "dft", "energy_above_hull_meV_per_atom": 34, "magnetic_order": "none"}, "notes_on_the_results": {"notes": ["The plasma frequency is 2.59 eV in the ab plane and 4.40 along c, with a root mean square of 3.30. On their own k-mesh, these sums have 0.71 states per eV and atom at the Fermi level.", "The resistivity times λ is 20.7 × 10⁻¹⁶ Ω m² in the ab plane and 8.18 along c, with a harmonic mean of 13.7."]}, "run_times": {"this_property": ["r²SCAN single point with band energies (12 atoms, 256 k-points, bands at 58 k-points): 20 s on 4 vCPUs (AMD EPYC).", "r²SCAN single point with band energies, 4 runs (12 atoms, 256 k-points): from 9 s (bands at 132 k-points) to 27 s (bands at 320 k-points) on 16 vCPUs (AMD EPYC), summing to 80 s.", "BoltzTraP2, band interpolation and Boltzmann transport, 3 runs (12 atoms, 9 bands): from 3 s (58 irreducible k-points) to 4 s (396 irreducible k-points) on 4 vCPUs (AMD EPYC), summing to 10 s.", "Together these used 23 vCPU-minutes."]}}